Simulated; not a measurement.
{"formula": "Sb3AsS6", "space_group": "Cmc2_1", "property": "effective masses", "method": {"name": "r²SCAN+rVV10 without spin–orbit coupling or phonons, as the bare bands' conductivity masses, averaged over each edge's carriers at 300 K", "program": "The DFT code and BoltzTraP2 26.3.1", "known_error": "In our tests against HSE06 with spin–orbit coupling, r²SCAN's mean masses were 8% off for the electrons of 12 semiconductors and 13% off for the holes of nine, which were mostly too light."}, "notes": ["The layers lie in the ac plane.", "A carrier's mass is the harmonic mean over directions.", "The distance to the next band is the least at one k-point, among the states within 0.1 eV of the edge.", "Spin–orbit coupling on its heavy atoms can change the masses markedly.", "Coordinates of k are in the reciprocal axes of the conventional cell.", "The remaining notes are on the crystal's structure and ground state.", "The gap in r²SCAN+rVV10 is typically 20 to 30% too narrow, by our tests."], "caution": "The crystal's structure or ground state is in some doubt; see the notes after the results.", "values": {"electron_mass_mₑ": 0.95, "electron_masses_by_direction_mₑ": {"along a": 0.51, "along c": 1.0, "along b": 3.8}, "electron_mass_within_layers_mₑ": 0.69, "electron_density_of_states_mass_mₑ": 1.5, "effective_density_of_conduction_states_at_300_K_per_cm3": 4.5e+19, "conduction_bottom_at": "zone-boundary point k = (0, 1, 0)", "distance_to_the_next_conduction_band_eV": 0.09, "hole_mass_mₑ": 1.6, "hole_masses_by_direction_mₑ": {"along b": 1.0, "along a": 2.1, "along c": 2.3}, "hole_mass_within_layers_mₑ": 2.2, "hole_density_of_states_mass_mₑ": 2.9, "effective_density_of_valence_states_at_300_K_per_cm3": 1.2e+20, "valence_top_at": "zone-boundary point k = (0, 1, 0)", "distance_to_the_next_valence_band_eV": 0.0}, "structure": {"cell": {"a": 10.45, "b": 15.54, "c": 6.658}, "sites": [["Sb", "4a", 0, 0.1093, 0], ["Sb", "8b", 0.1907, 0.3799, 0.103], ["As", "4a", 0, 0.3273, 0.529], ["S", "4a", 0, 0.2544, 0.8337], ["S", "4a", 0, 0.4619, 0.2236], ["S", "8b", 0.1625, 0.2635, 0.3622], ["S", "8b", 0.17, 0.029, 0.8213]], "relaxed_in": "r²SCAN+rVV10", "starting_structure": "a calculated one from the Alexandria database"}, "ground_state": {"method": "r²SCAN+rVV10", "program": "dft", "energy_above_hull_meV_per_atom": 102, "magnetic_order": "none"}, "notes_on_the_results": {"notes": ["The remaining notes are on the crystal's structure and ground state.", "The crystal's relaxation moved far from the starting structure.", "Another structure of this formula, one from the Materials Project in space group Pmc2_1, whose strongest bonds, judged by their lengths, form chains, lies 82 meV per atom below the crystal."]}, "run_times": {"this_property": ["r²SCAN+rVV10 single point with band energies, 6 runs (20 atoms, 24 k-points): from 15 s (bands at 24 k-points) to 61 s (bands at 320 k-points) on 16 vCPUs (AMD EPYC), summing to 3.9 min.", "r²SCAN+rVV10 single point with band energies (20 atoms, 24 k-points, bands at 1 k-point): 21 s on 4 vCPUs (AMD EPYC).", "BoltzTraP2, band interpolation and Boltzmann transport (20 atoms, 8 bands, 478 irreducible k-points): 13 s on 4 vCPUs (AMD EPYC).", "Together these used 64 vCPU-minutes."]}}